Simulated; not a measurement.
{"material": "amorphous Zn₀.₉Hf₀.₁O₁.₁ on GaN", "family": "amorphous insulators on GaN and silicon carbide", "design": {"channel": "GaN", "host": "Zn", "guest": "Hf", "share": 0.1, "nitrogen": 0}, "what": "one periodic stack of amorphous Zn₀.₉Hf₀.₁O₁.₁ and GaN(0001), with two interfaces", "formula": "Ga120Hf7Zn60H18N120O83", "method": "Quenched from the melt with the learned potential PET-MAD, and partly relaxed in r²SCAN with the channel's inner planes held. The barriers use this stack's line-up, HSE06 edges for the channel, and dielectric-dependent PBE0 edges for the vibrating glass. The channel is two mirrored halves, whose backs are capped with hydrogen and face each other across a gap.", "check_against_measurements": {"summary": "Barriers for holes were compared with 18 photoemission values from three groups, mostly of simple oxides on GaN. A change of insulator within one group's values was 0.63 eV off, against 1.03 eV for predicting no change, but among the metal oxides alone it was hardly better than predicting no change. Barriers for electrons failed the same check (1.6 eV off, no better than no change), and oxynitrides, the interface's own dipole and the other properties are unchecked.", "properties": {"barrier for holes": {"bar": "missed, with an error in a change of 0.63 eV, where 0.5 was allowed and predicting no change gives 1.03", "least_change_taken_as_resolved": "0.65 eV"}}, "failed": {"barrier for electrons": "an error in a change of 1.63 eV, against a bar of 0.50 and 1.60 for predicting no change"}}, "known_limit": "Against 12 measured cases on GaN and SiC, ten of this method's conduction edges were within about 0.8 eV, as often high as low. MgO's was about 3 eV too low, and that of an oxide of Al and Ti 1.5 eV too high. So a change in the barrier for electrons between insulators was no better than predicting none.", "caveats": ["By our own rule, a cell is partly crystallised if its cations' strongest Bragg peak is over half a perfect crystal's. Glassy ones have 0.15 to 0.4 of it, and some lie between.", "The hybrid's gaps of these glasses can miss those of real films by about 2 eV either way. Silica's is 9.9 eV against a measured 8.9 (Afanas'ev and Stesmans, 2000), and MgO's barriers on GaN are 2.3 eV for holes and 0.1 for electrons, against a measured 1.2 and 2.8 (Supardan and colleagues, 2019)."], "against_photoemission": "This very pair wasn't compared. In the check's ZnO on GaN, the barrier for holes is 0.71 eV below one group's measured value. This design may miss by another amount.", "quench_ps": 14.7, "partly_crystallised": false, "strongest_bragg_peak_of_the_cations": 0.31, "barriers_ev": {"electrons": -0.443, "holes": 0.668}, "r2scan_gap_at_one_k_point_ev": 2.14, "largest_force_left_ev_angstrom": 0.042, "structure_from_learned_potential": {"lattice_angstrom": [[9.567, 5.524, 0.0], [-9.567, 5.524, 0.0], [0.0, 0.0, 48.59]], "sites_fractional": [["Ga", 0.9993, 0.5004, 0.5781], ["Ga", 0.1653, 0.8326, 0.5766], ["Ga", 0.9999, 0.0025, 0.576], ["Ga", 0.1701, 0.3343, 0.5765], ["Ga", 0.3326, 0.6657, 0.5772], ["Ga", 0.3325, 0.1646, 0.5776], ["Ga", 0.5018, 0.5026, 0.5772], ["Ga", 0.6664, 0.8339, 0.5772], ["Ga", 0.4994, 0.0005, 0.578], ["Ga", 0.6671, 0.3337, 0.5778], ["Ga", 0.8321, 0.6679, 0.5775], ["Ga", 0.8334, 0.1664, 0.5763], ["N", 0.1655, 0.6654, 0.5642], ["N", 0.3334, 0.9996, 0.5641], ["N", 0.1685, 0.1674, 0.5637], ["N", 0.3353, 0.5012, 0.5639], ["N", 0.4991, 0.834, 0.5646], ["N", 0.4997, 0.3331, 0.5649], ["N", 0.6666, 0.668, 0.5638], ["N", 0.8322, 0.9996, 0.5635], ["N", 0.6656, 0.1672, 0.5644], ["N", 0.8331, 0.5006, 0.5647], ["N", 0.9986, 0.8337, 0.5641], ["N", 0.0019, 0.3349, 0.5644], ["Ga", 0.1664, 0.6662, 0.5241], ["Ga", 0.3336, 0.0001, 0.5241], ["Ga", 0.1672, 0.1668, 0.5238], ["Ga", 0.3339, 0.5003, 0.5239], ["Ga", 0.4999, 0.8336, 0.5243], ["Ga", 0.5, 0.3333, 0.5244], ["Ga", 0.6668, 0.6669, 0.5239], ["Ga", 0.833, 0.9997, 0.5237], ["Ga", 0.6662, 0.1667, 0.5241], ["Ga", 0.8334, 0.5001, 0.5243], ["Ga", 0.9996, 0.8331, 0.524], ["Ga", 0.0004, 0.3339, 0.5241], ["N", 0.0, 0.5, 0.5108], ["N", 0.1667, 0.8333, 0.5108], ["N", 0.0, 0.0, 0.5108], ["N", 0.1667, 0.3333, 0.5108], ["N", 0.3333, 0.6667, 0.5108], ["N", 0.3333, 0.1667, 0.5108], ["N", 0.5, 0.5, 0.5108], ["N", 0.6667, 0.8333, 0.5108], ["N", 0.5, 0.0, 0.5108], ["N", 0.6667, 0.3333, 0.5108], ["N", 0.8333, 0.6667, 0.5108], ["N", 0.8333, 0.1667, 0.5108], ["Ga", 0.0, 0.5, 0.4705], ["Ga", 0.1667, 0.8333, 0.4705], ["Ga", 0.0, 0.0, 0.4705], ["Ga", 0.1667, 0.3333, 0.4705], ["Ga", 0.3333, 0.6667, 0.4705], ["Ga", 0.3333, 0.1667, 0.4705], ["Ga", 0.5, 0.5, 0.4705], ["Ga", 0.6667, 0.8333, 0.4705], ["Ga", 0.5, 0.0, 0.4705], ["Ga", 0.6667, 0.3333, 0.4705], ["Ga", 0.8333, 0.6667, 0.4705], ["Ga", 0.8333, 0.1667, 0.4705], ["N", 0.1667, 0.6667, 0.4574], ["N", 0.3333, 1.0, 0.4574], ["N", 0.1667, 0.1667, 0.4574], ["N", 0.3333, 0.5, 0.4574], ["N", 0.5, 0.8333, 0.4574], ["N", 0.5, 0.3333, 0.4574], ["N", 0.6667, 0.6667, 0.4574], ["N", 0.8333, 1.0, 0.4574], ["N", 0.6667, 0.1667, 0.4574], ["N", 0.8333, 0.5, 0.4574], ["N", 0.0, 0.8333, 0.4574], ["N", 1.0, 0.3333, 0.4574], ["Ga", 0.1667, 0.6667, 0.4171], ["Ga", 0.3333, 1.0, 0.4171], ["Ga", 0.1667, 0.1667, 0.4171], ["Ga", 0.3333, 0.5, 0.4171], ["Ga", 0.5, 0.8333, 0.4171], ["Ga", 0.5, 0.3333, 0.4171], ["Ga", 0.6667, 0.6667, 0.4171], ["Ga", 0.8333, 1.0, 0.4171], ["Ga", 0.6667, 0.1667, 0.4171], ["Ga", 0.8333, 0.5, 0.4171], ["Ga", 0.0, 0.8333, 0.4171], ["Ga", 1.0, 0.3333, 0.4171], ["N", 0.0, 0.5, 0.4039], ["N", 0.1667, 0.8333, 0.4039], ["N", 0.0, 0.0, 0.4039], ["N", 0.1667, 0.3333, 0.4039], ["N", 0.3333, 0.6667, 0.4039], ["N", 0.3333, 0.1667, 0.4039], ["N", 0.5, 0.5, 0.4039], ["N", 0.6667, 0.8333, 0.4039], ["N", 0.5, 0.0, 0.4039], ["N", 0.6667, 0.3333, 0.4039], ["N", 0.8333, 0.6667, 0.4039], ["N", 0.8333, 0.1667, 0.4039], ["Ga", 0.0, 0.5, 0.3636], ["Ga", 0.1667, 0.8333, 0.3636], ["Ga", 0.0, 0.0, 0.3636], ["Ga", 0.1667, 0.3333, 0.3636], ["Ga", 0.3333, 0.6667, 0.3636], ["Ga", 0.3333, 0.1667, 0.3636], ["Ga", 0.5, 0.5, 0.3636], ["Ga", 0.6667, 0.8333, 0.3636], ["Ga", 0.5, 0.0, 0.3636], ["Ga", 0.6667, 0.3333, 0.3636], ["Ga", 0.8333, 0.6667, 0.3636], ["Ga", 0.8333, 0.1667, 0.3636], ["N", 0.1667, 0.6667, 0.3505], ["N", 0.3333, 1.0, 0.3505], ["N", 0.1667, 0.1667, 0.3505], ["N", 0.3333, 0.5, 0.3505], ["N", 0.5, 0.8333, 0.3505], ["N", 0.5, 0.3333, 0.3505], ["N", 0.6667, 0.6667, 0.3505], ["N", 0.8333, 1.0, 0.3505], ["N", 0.6667, 0.1667, 0.3505], ["N", 0.8333, 0.5, 0.3505], ["N", 0.0, 0.8333, 0.3505], ["N", 1.0, 0.3333, 0.3505], ["H", 0.3333, 1.0, 0.3295], ["H", 0.1667, 0.1667, 0.3295], ["H", 0.3333, 0.5, 0.3295], ["H", 0.5, 0.8333, 0.3295], ["H", 0.6667, 0.6667, 0.3295], ["H", 0.6667, 0.1667, 0.3295], ["H", 0.8333, 0.5, 0.3295], ["H", 0.0, 0.8333, 0.3295], ["H", 1.0, 0.3333, 0.3295], ["Ga", 0.001, 0.5056, 0.0009], ["Ga", 0.1692, 0.836, 1.0], ["Ga", 0.0023, 0.9995, 0.0002], ["Ga", 0.168, 0.333, 0.0007], ["Ga", 0.3345, 0.6676, 0.9993], ["Ga", 0.3353, 0.17, 0.0002], ["Ga", 0.5031, 0.5016, 0.9995], ["Ga", 0.6673, 0.8378, 0.9997], ["Ga", 0.5031, 0.0014, 0.9998], ["Ga", 0.6693, 0.3327, 0.0009], ["Ga", 0.829, 0.6657, 0.9995], ["Ga", 0.8367, 0.1702, 0.0021], ["N", 0.1691, 0.6699, 0.0133], ["N", 0.336, 0.0028, 0.0127], ["N", 0.1687, 0.1677, 0.0138], ["N", 0.3357, 0.5012, 0.0125], ["N", 0.4991, 0.834, 0.013], ["N", 0.5028, 0.3353, 0.0131], ["N", 0.6658, 0.6699, 0.013], ["N", 0.8359, 0.0017, 0.0133], ["N", 0.6676, 0.1658, 0.0139], ["N", 0.8329, 0.5015, 0.0136], ["N", 0.9994, 0.8308, 0.0128], ["N", 0.0038, 0.3389, 0.0135], ["Ga", 0.1674, 0.6673, 0.0533], ["Ga", 0.3338, 0.0004, 0.0531], ["Ga", 0.167, 0.1667, 0.0536], ["Ga", 0.334, 0.5005, 0.053], ["Ga", 0.4999, 0.8333, 0.0532], ["Ga", 0.5003, 0.3337, 0.0533], ["Ga", 0.6666, 0.6671, 0.0532], ["Ga", 0.8337, 0.9997, 0.0534], ["Ga", 0.6663, 0.1663, 0.0538], ["Ga", 0.8333, 0.5005, 0.0536], ["Ga", 0.9998, 0.8327, 0.0531], ["Ga", 0.0009, 0.3344, 0.0537], ["N", 0.0, 0.5, 0.0666], ["N", 0.1667, 0.8333, 0.0666], ["N", 0.0, 0.0, 0.0666], ["N", 0.1667, 0.3333, 0.0666], ["N", 0.3333, 0.6667, 0.0666], ["N", 0.3333, 0.1667, 0.0666], ["N", 0.5, 0.5, 0.0666], ["N", 0.6667, 0.8333, 0.0666], ["N", 0.5, 0.0, 0.0666], ["N", 0.6667, 0.3333, 0.0666], ["N", 0.8333, 0.6667, 0.0666], ["N", 0.8333, 0.1667, 0.0666], ["Ga", 0.0, 0.5, 0.1069], ["Ga", 0.1667, 0.8333, 0.1069], ["Ga", 0.0, 0.0, 0.1069], ["Ga", 0.1667, 0.3333, 0.1069], ["Ga", 0.3333, 0.6667, 0.1069], ["Ga", 0.3333, 0.1667, 0.1069], ["Ga", 0.5, 0.5, 0.1069], ["Ga", 0.6667, 0.8333, 0.1069], ["Ga", 0.5, 0.0, 0.1069], ["Ga", 0.6667, 0.3333, 0.1069], ["Ga", 0.8333, 0.6667, 0.1069], ["Ga", 0.8333, 0.1667, 0.1069], ["N", 0.1667, 0.6667, 0.1201], ["N", 0.3333, 1.0, 0.1201], ["N", 0.1667, 0.1667, 0.1201], ["N", 0.3333, 0.5, 0.1201], ["N", 0.5, 0.8333, 0.1201], ["N", 0.5, 0.3333, 0.1201], ["N", 0.6667, 0.6667, 0.1201], ["N", 0.8333, 1.0, 0.1201], ["N", 0.6667, 0.1667, 0.1201], ["N", 0.8333, 0.5, 0.1201], ["N", 0.0, 0.8333, 0.1201], ["N", 1.0, 0.3333, 0.1201], ["Ga", 0.1667, 0.6667, 0.1604], ["Ga", 0.3333, 1.0, 0.1604], ["Ga", 0.1667, 0.1667, 0.1604], ["Ga", 0.3333, 0.5, 0.1604], ["Ga", 0.5, 0.8333, 0.1604], ["Ga", 0.5, 0.3333, 0.1604], ["Ga", 0.6667, 0.6667, 0.1604], ["Ga", 0.8333, 1.0, 0.1604], ["Ga", 0.6667, 0.1667, 0.1604], ["Ga", 0.8333, 0.5, 0.1604], ["Ga", 0.0, 0.8333, 0.1604], ["Ga", 1.0, 0.3333, 0.1604], ["N", 0.0, 0.5, 0.1735], ["N", 0.1667, 0.8333, 0.1735], ["N", 0.0, 0.0, 0.1735], ["N", 0.1667, 0.3333, 0.1735], ["N", 0.3333, 0.6667, 0.1735], ["N", 0.3333, 0.1667, 0.1735], ["N", 0.5, 0.5, 0.1735], ["N", 0.6667, 0.8333, 0.1735], ["N", 0.5, 0.0, 0.1735], ["N", 0.6667, 0.3333, 0.1735], ["N", 0.8333, 0.6667, 0.1735], ["N", 0.8333, 0.1667, 0.1735], ["Ga", 0.0, 0.5, 0.2138], ["Ga", 0.1667, 0.8333, 0.2138], ["Ga", 0.0, 0.0, 0.2138], ["Ga", 0.1667, 0.3333, 0.2138], ["Ga", 0.3333, 0.6667, 0.2138], ["Ga", 0.3333, 0.1667, 0.2138], ["Ga", 0.5, 0.5, 0.2138], ["Ga", 0.6667, 0.8333, 0.2138], ["Ga", 0.5, 0.0, 0.2138], ["Ga", 0.6667, 0.3333, 0.2138], ["Ga", 0.8333, 0.6667, 0.2138], ["Ga", 0.8333, 0.1667, 0.2138], ["N", 0.1667, 0.6667, 0.227], ["N", 0.3333, 1.0, 0.227], ["N", 0.1667, 0.1667, 0.227], ["N", 0.3333, 0.5, 0.227], ["N", 0.5, 0.8333, 0.227], ["N", 0.5, 0.3333, 0.227], ["N", 0.6667, 0.6667, 0.227], ["N", 0.8333, 1.0, 0.227], ["N", 0.6667, 0.1667, 0.227], ["N", 0.8333, 0.5, 0.227], ["N", 0.0, 0.8333, 0.227], ["N", 1.0, 0.3333, 0.227], ["H", 0.3333, 1.0, 0.248], ["H", 0.1667, 0.1667, 0.248], ["H", 0.3333, 0.5, 0.248], ["H", 0.5, 0.8333, 0.248], ["H", 0.6667, 0.6667, 0.248], ["H", 0.6667, 0.1667, 0.248], ["H", 0.8333, 0.5, 0.248], ["H", 0.0, 0.8333, 0.248], ["H", 1.0, 0.3333, 0.248], ["O", 0.1857, 0.0574, 0.9052], ["Zn", 0.344, 0.2282, 0.8913], ["Zn", 0.9696, 0.9494, 0.9015], ["Zn", 0.1721, 0.3447, 0.6817], ["O", 0.9953, 0.4969, 0.6167], ["O", 0.3082, 0.7621, 0.7125], ["O", 0.4407, 0.1152, 0.8272], ["O", 0.3937, 0.0447, 0.6721], ["Zn", 0.8405, 0.8457, 0.6326], ["Zn", 0.4679, 0.8472, 0.8857], ["Zn", 0.5, 0.1543, 0.9442], ["Zn", 0.3054, 0.3304, 0.7398], ["O", 0.1632, 0.8323, 0.6145], ["Zn", 0.3328, 0.83, 0.6322], ["O", 0.3438, 0.1798, 0.9616], ["Zn", 0.1714, 0.5019, 0.9459], ["O", 0.1638, 0.9832, 0.7082], ["Zn", 0.6706, 0.9999, 0.635], ["O", 0.5614, 0.1425, 0.7482], ["O", 0.8344, 0.9655, 0.6644], ["O", 0.3438, 0.5152, 0.6658], ["Zn", 0.4876, 0.5177, 0.6921], ["Zn", 0.0147, 0.0875, 0.8414], ["Zn", 0.0005, 0.4759, 0.7961], ["Zn", 0.9581, 0.7673, 0.8509], ["Zn", 0.6563, 0.2826, 0.8916], ["O", 0.511, 0.8287, 0.6623], ["O", 0.9989, 0.2067, 0.8682], ["O", 0.7986, 0.5998, 0.8582], ["Zn", 0.8167, 0.1156, 0.8857], ["Zn", 0.1314, 0.3275, 0.8927], ["Zn", 0.8283, 0.1493, 0.8013], ["O", 0.9964, 0.5184, 0.9624], ["Zn", 0.032, 0.8575, 0.7348], ["Zn", 0.1845, 0.085, 0.7805], ["O", 0.0374, 0.6917, 0.7452], ["Zn", 0.1606, 0.4909, 0.6326], ["O", 0.3997, 0.2044, 0.7773], ["Zn", 0.9005, 0.4978, 0.7364], ["Zn", 0.6979, 0.6735, 0.7382], ["Zn", 0.9894, 0.6948, 0.9468], ["O", 0.7229, 0.4993, 0.7455], ["O", 0.5093, 0.0015, 0.961], ["Zn", 0.6658, 0.8347, 0.6873], ["O", 0.9944, 0.7793, 0.911], ["O", 0.4426, 0.3423, 0.7157], ["Zn", 0.1889, 0.8806, 0.8933], ["Zn", 0.0031, 0.1782, 0.6313], ["O", 0.036, 0.3827, 0.9193], ["Zn", 0.823, 0.6254, 0.8966], ["Zn", 0.4998, 0.6734, 0.6352], ["Zn", 0.5434, 0.0147, 0.6835], ["O", 0.8074, 0.6504, 0.9614], ["Zn", 0.8346, 0.3231, 0.6349], ["Zn", 0.7169, 0.1204, 0.7393], ["O", 0.4967, 0.0, 0.6166], ["Zn", 0.8623, 0.2206, 0.6865], ["O", 0.5093, 0.5078, 0.6156], ["O", 0.375, 0.4403, 0.804], ["O", 0.1574, 0.2421, 0.7654], ["O", 0.6687, 0.3368, 0.6167], ["Hf", 0.4534, 0.0325, 0.7817], ["O", 0.513, 0.4983, 0.961], ["O", 0.6538, 0.6422, 0.6664], ["Zn", 0.9972, 0.1545, 0.9465], ["O", 0.3581, 0.8982, 0.9076], ["O", 0.5821, 0.6731, 0.8446], ["Zn", 0.6993, 0.0145, 0.9422], ["O", 0.7239, 0.2767, 0.8568], ["O", 0.661, 0.8461, 0.9618], ["O", 0.002, 0.0134, 0.6142], ["O", 0.1678, 0.3291, 0.9621], ["O", 0.1794, 0.1729, 0.6679], ["O", 0.3162, 0.3853, 0.9056], ["Zn", 0.762, 0.5627, 0.7841], ["O", 0.6672, 0.8346, 0.6154], ["Zn", 0.3245, 0.6698, 0.6806], ["O", 0.3269, 0.1556, 0.6161], ["O", 0.1943, 0.7213, 0.6614], ["O", 0.5096, 0.2719, 0.9139], ["O", 0.8686, 0.0326, 0.9176], ["O", 0.9327, 0.5977, 0.8032], ["Zn", 0.2144, 0.6854, 0.7477], ["O", 0.6378, 0.9731, 0.712], ["O", 0.8625, 0.8101, 0.7124], ["O", 0.6422, 0.6118, 0.9086], ["Zn", 0.1788, 0.014, 0.9451], ["O", 0.0205, 0.0083, 0.9629], ["O", 0.1749, 0.8431, 0.9611], ["O", 0.0026, 0.3201, 0.8098], ["O", 0.72, 0.1694, 0.9152], ["O", 0.9105, 0.9072, 0.8629], ["O", 0.4055, 0.6572, 0.888], ["Zn", 0.6446, 0.4518, 0.9404], ["O", 0.8585, 0.113, 0.762], ["Zn", 0.4948, 0.1623, 0.6367], ["O", 0.8436, 0.994, 0.817], ["O", 0.0172, 0.3263, 0.6585], ["Zn", 0.0181, 0.6694, 0.6392], ["Zn", 0.233, 0.8675, 0.6899], ["Zn", 0.8408, 0.918, 0.7812], ["Hf", 0.0091, 0.0092, 0.6875], ["Zn", 0.6031, 0.0958, 0.8408], ["O", 0.3999, 0.8409, 0.7651], ["Zn", 0.3431, 0.8319, 0.9444], ["Zn", 0.3589, 0.1902, 0.6869], ["O", 0.8484, 0.1855, 0.9641], ["Zn", 0.8518, 0.6923, 0.6824], ["O", 0.5542, 0.6847, 0.7177], ["O", 0.0084, 0.8576, 0.6597], ["O", 0.3202, 0.664, 0.9612], ["Zn", 0.2437, 0.985, 0.8309], ["O", 0.9758, 0.1501, 0.7084], ["Zn", 0.3406, 0.331, 0.6335], ["O", 0.7006, 0.7087, 0.7791], ["O", 0.4326, 0.3554, 0.8591], ["O", 0.8684, 0.3189, 0.7227], ["Zn", 0.3403, 0.3489, 0.9446], ["O", 0.4921, 0.337, 0.6586], ["Zn", 0.6613, 0.6966, 0.9445], ["Zn", 0.7254, 0.8686, 0.8472], ["Zn", 0.1541, 0.9907, 0.6313], ["O", 0.3272, 0.6578, 0.6155], ["O", 0.8329, 0.1627, 0.614], ["O", 0.1818, 0.3358, 0.6149], ["O", 0.6243, 0.4317, 0.8099], ["O", 0.0082, 0.9156, 0.7712], ["Hf", 0.4947, 0.553, 0.879], ["Hf", 0.8558, 0.344, 0.9378], ["O", 0.6377, 0.9723, 0.8656], ["O", 0.8429, 0.5392, 0.6626], ["Hf", 0.6679, 0.4989, 0.6406], ["O", 0.7051, 0.1651, 0.6617], ["Hf", 0.0254, 0.289, 0.7419], ["O", 0.1492, 0.8397, 0.8548], ["Zn", 0.5563, 0.6101, 0.8076], ["Zn", 0.4878, 0.8149, 0.7327], ["Zn", 0.5523, 0.3104, 0.7455], ["O", 0.2035, 0.4039, 0.7192], ["Zn", 0.0591, 0.7709, 0.785], ["O", 0.1945, 0.1478, 0.8213], ["Hf", 0.4234, 0.2929, 0.8187], ["Zn", 0.7495, 0.4379, 0.8389], ["O", 0.6293, 0.0758, 0.8017], ["O", 0.6793, 0.3193, 0.963], ["Zn", 0.1779, 0.338, 0.8024], ["O", 0.8193, 0.6658, 0.6156], ["O", 0.2389, 0.926, 0.7922], ["O", 0.7981, 0.4583, 0.9151], ["O", 0.0811, 0.484, 0.76]]}, "structure_after_r2scan": {"lattice_angstrom": [[9.567, 5.524, 0.0], [-9.567, 5.524, 0.0], [0.0, 0.0, 48.59]], "sites_fractional": [["Ga", 0.9984, 0.4991, 0.5783], ["Ga", 0.1644, 0.8312, 0.5769], ["Ga", 0.9988, 0.001, 0.5762], ["Ga", 0.169, 0.333, 0.5766], ["Ga", 0.3316, 0.6643, 0.5773], ["Ga", 0.3311, 0.1628, 0.5775], ["Ga", 0.5007, 0.5011, 0.5772], ["Ga", 0.6653, 0.8323, 0.5773], ["Ga", 0.4984, 0.9991, 0.5782], ["Ga", 0.6663, 0.3321, 0.5778], ["Ga", 0.8304, 0.6659, 0.5775], ["Ga", 0.8323, 0.1648, 0.5765], ["N", 0.1646, 0.6642, 0.5644], ["N", 0.3325, 0.998, 0.5642], ["N", 0.1672, 0.166, 0.5637], ["N", 0.3344, 0.5, 0.5639], ["N", 0.4982, 0.8327, 0.5646], ["N", 0.4989, 0.3317, 0.5649], ["N", 0.6655, 0.6666, 0.5638], ["N", 0.8313, 0.9983, 0.5636], ["N", 0.6648, 0.1657, 0.5645], ["N", 0.8323, 0.4993, 0.5647], ["N", 0.9976, 0.8323, 0.5643], ["N", 0.0008, 0.3335, 0.5645], ["Ga", 0.1663, 0.6661, 0.5242], ["Ga", 0.3335, 0.9999, 0.5241], ["Ga", 0.1671, 0.1668, 0.5238], ["Ga", 0.3338, 0.5003, 0.5239], ["Ga", 0.4998, 0.8335, 0.5244], ["Ga", 0.4999, 0.3332, 0.5244], ["Ga", 0.6667, 0.6669, 0.524], ["Ga", 0.8329, 0.9996, 0.5238], ["Ga", 0.666, 0.1665, 0.5242], ["Ga", 0.8334, 0.5, 0.5244], ["Ga", 0.9995, 0.833, 0.5241], ["Ga", 0.0003, 0.3338, 0.5242], ["N", 0.0, 0.5, 0.5108], ["N", 0.1667, 0.8333, 0.5108], ["N", 0.0, 0.0, 0.5108], ["N", 0.1667, 0.3333, 0.5108], ["N", 0.3333, 0.6667, 0.5108], ["N", 0.3333, 0.1667, 0.5108], ["N", 0.5, 0.5, 0.5108], ["N", 0.6667, 0.8333, 0.5108], ["N", 0.5, 0.0, 0.5108], ["N", 0.6667, 0.3333, 0.5108], ["N", 0.8333, 0.6667, 0.5108], ["N", 0.8333, 0.1667, 0.5108], ["Ga", 0.0, 0.5, 0.4705], ["Ga", 0.1667, 0.8333, 0.4705], ["Ga", 0.0, 0.0, 0.4705], ["Ga", 0.1667, 0.3333, 0.4705], ["Ga", 0.3333, 0.6667, 0.4705], ["Ga", 0.3333, 0.1667, 0.4705], ["Ga", 0.5, 0.5, 0.4705], ["Ga", 0.6667, 0.8333, 0.4705], ["Ga", 0.5, 0.0, 0.4705], ["Ga", 0.6667, 0.3333, 0.4705], ["Ga", 0.8333, 0.6667, 0.4705], ["Ga", 0.8333, 0.1667, 0.4705], ["N", 0.1667, 0.6667, 0.4574], ["N", 0.3333, 1.0, 0.4574], ["N", 0.1667, 0.1667, 0.4574], ["N", 0.3333, 0.5, 0.4574], ["N", 0.5, 0.8333, 0.4574], ["N", 0.5, 0.3333, 0.4574], ["N", 0.6667, 0.6667, 0.4574], ["N", 0.8333, 1.0, 0.4574], ["N", 0.6667, 0.1667, 0.4574], ["N", 0.8333, 0.5, 0.4574], ["N", 0.0, 0.8333, 0.4574], ["N", 1.0, 0.3333, 0.4574], ["Ga", 0.1667, 0.6667, 0.4171], ["Ga", 0.3333, 1.0, 0.4171], ["Ga", 0.1667, 0.1667, 0.4171], ["Ga", 0.3333, 0.5, 0.4171], ["Ga", 0.5, 0.8333, 0.4171], ["Ga", 0.5, 0.3333, 0.4171], ["Ga", 0.6667, 0.6667, 0.4171], ["Ga", 0.8333, 1.0, 0.4171], ["Ga", 0.6667, 0.1667, 0.4171], ["Ga", 0.8333, 0.5, 0.4171], ["Ga", 0.0, 0.8333, 0.4171], ["Ga", 1.0, 0.3333, 0.4171], ["N", 0.0, 0.5, 0.4039], ["N", 0.1667, 0.8333, 0.4039], ["N", 0.0, 0.0, 0.4039], ["N", 0.1667, 0.3333, 0.4039], ["N", 0.3333, 0.6667, 0.4039], ["N", 0.3333, 0.1667, 0.4039], ["N", 0.5, 0.5, 0.4039], ["N", 0.6667, 0.8333, 0.4039], ["N", 0.5, 0.0, 0.4039], ["N", 0.6667, 0.3333, 0.4039], ["N", 0.8333, 0.6667, 0.4039], ["N", 0.8333, 0.1667, 0.4039], ["Ga", 0.0, 0.5, 0.3636], ["Ga", 0.1667, 0.8333, 0.3636], ["Ga", 0.0, 0.0, 0.3636], ["Ga", 0.1667, 0.3333, 0.3636], ["Ga", 0.3333, 0.6667, 0.3636], ["Ga", 0.3333, 0.1667, 0.3636], ["Ga", 0.5, 0.5, 0.3636], ["Ga", 0.6667, 0.8333, 0.3636], ["Ga", 0.5, 0.0, 0.3636], ["Ga", 0.6667, 0.3333, 0.3636], ["Ga", 0.8333, 0.6667, 0.3636], ["Ga", 0.8333, 0.1667, 0.3636], ["N", 0.1667, 0.6667, 0.3505], ["N", 0.3333, 1.0, 0.3505], ["N", 0.1667, 0.1667, 0.3505], ["N", 0.3333, 0.5, 0.3505], ["N", 0.5, 0.8333, 0.3505], ["N", 0.5, 0.3333, 0.3505], ["N", 0.6667, 0.6667, 0.3505], ["N", 0.8333, 1.0, 0.3505], ["N", 0.6667, 0.1667, 0.3505], ["N", 0.8333, 0.5, 0.3505], ["N", 0.0, 0.8333, 0.3505], ["N", 1.0, 0.3333, 0.3505], ["H", 0.3333, 1.0, 0.3295], ["H", 0.1667, 0.1667, 0.3295], ["H", 0.3333, 0.5, 0.3295], ["H", 0.5, 0.8333, 0.3295], ["H", 0.6667, 0.6667, 0.3295], ["H", 0.6667, 0.1667, 0.3295], ["H", 0.8333, 0.5, 0.3295], ["H", 0.0, 0.8333, 0.3295], ["H", 1.0, 0.3333, 0.3295], ["Ga", 0.0004, 0.5049, 0.0007], ["Ga", 0.1689, 0.8353, 0.9999], ["Ga", 0.0022, 0.9992, 0.0001], ["Ga", 0.1676, 0.3324, 0.0007], ["Ga", 0.3339, 0.6668, 0.9992], ["Ga", 0.3353, 0.1696, 0.0002], ["Ga", 0.503, 0.5008, 0.9994], ["Ga", 0.6668, 0.8372, 0.9995], ["Ga", 0.5027, 0.0009, 0.9997], ["Ga", 0.6693, 0.3326, 0.0006], ["Ga", 0.8289, 0.6653, 0.9995], ["Ga", 0.8363, 0.1699, 0.0018], ["N", 0.1688, 0.6692, 0.0132], ["N", 0.3357, 0.0023, 0.0127], ["N", 0.1687, 0.1674, 0.0138], ["N", 0.3356, 0.5007, 0.0125], ["N", 0.4989, 0.8335, 0.0129], ["N", 0.503, 0.3349, 0.0131], ["N", 0.6656, 0.6695, 0.0129], ["N", 0.8356, 0.0014, 0.0132], ["N", 0.6675, 0.1658, 0.0138], ["N", 0.8327, 0.5012, 0.0135], ["N", 0.9993, 0.8306, 0.0128], ["N", 0.0036, 0.3385, 0.0135], ["Ga", 0.1672, 0.6673, 0.0533], ["Ga", 0.3338, 0.0004, 0.0531], ["Ga", 0.167, 0.1667, 0.0536], ["Ga", 0.334, 0.5004, 0.053], ["Ga", 0.4998, 0.8333, 0.0531], ["Ga", 0.5004, 0.3337, 0.0533], ["Ga", 0.6665, 0.6671, 0.0531], ["Ga", 0.8336, 0.9997, 0.0533], ["Ga", 0.6663, 0.1663, 0.0537], ["Ga", 0.8332, 0.5004, 0.0535], ["Ga", 0.9998, 0.8327, 0.0531], ["Ga", 0.0009, 0.3344, 0.0536], ["N", 0.0, 0.5, 0.0666], ["N", 0.1667, 0.8333, 0.0666], ["N", 0.0, 0.0, 0.0666], ["N", 0.1667, 0.3333, 0.0666], ["N", 0.3333, 0.6667, 0.0666], ["N", 0.3333, 0.1667, 0.0666], ["N", 0.5, 0.5, 0.0666], ["N", 0.6667, 0.8333, 0.0666], ["N", 0.5, 0.0, 0.0666], ["N", 0.6667, 0.3333, 0.0666], ["N", 0.8333, 0.6667, 0.0666], ["N", 0.8333, 0.1667, 0.0666], ["Ga", 0.0, 0.5, 0.1069], ["Ga", 0.1667, 0.8333, 0.1069], ["Ga", 0.0, 0.0, 0.1069], ["Ga", 0.1667, 0.3333, 0.1069], ["Ga", 0.3333, 0.6667, 0.1069], ["Ga", 0.3333, 0.1667, 0.1069], ["Ga", 0.5, 0.5, 0.1069], ["Ga", 0.6667, 0.8333, 0.1069], ["Ga", 0.5, 0.0, 0.1069], ["Ga", 0.6667, 0.3333, 0.1069], ["Ga", 0.8333, 0.6667, 0.1069], ["Ga", 0.8333, 0.1667, 0.1069], ["N", 0.1667, 0.6667, 0.1201], ["N", 0.3333, 1.0, 0.1201], ["N", 0.1667, 0.1667, 0.1201], ["N", 0.3333, 0.5, 0.1201], ["N", 0.5, 0.8333, 0.1201], ["N", 0.5, 0.3333, 0.1201], ["N", 0.6667, 0.6667, 0.1201], ["N", 0.8333, 1.0, 0.1201], ["N", 0.6667, 0.1667, 0.1201], ["N", 0.8333, 0.5, 0.1201], ["N", 0.0, 0.8333, 0.1201], ["N", 1.0, 0.3333, 0.1201], ["Ga", 0.1667, 0.6667, 0.1604], ["Ga", 0.3333, 1.0, 0.1604], ["Ga", 0.1667, 0.1667, 0.1604], ["Ga", 0.3333, 0.5, 0.1604], ["Ga", 0.5, 0.8333, 0.1604], ["Ga", 0.5, 0.3333, 0.1604], ["Ga", 0.6667, 0.6667, 0.1604], ["Ga", 0.8333, 1.0, 0.1604], ["Ga", 0.6667, 0.1667, 0.1604], ["Ga", 0.8333, 0.5, 0.1604], ["Ga", 0.0, 0.8333, 0.1604], ["Ga", 1.0, 0.3333, 0.1604], ["N", 0.0, 0.5, 0.1735], ["N", 0.1667, 0.8333, 0.1735], ["N", 0.0, 0.0, 0.1735], ["N", 0.1667, 0.3333, 0.1735], ["N", 0.3333, 0.6667, 0.1735], ["N", 0.3333, 0.1667, 0.1735], ["N", 0.5, 0.5, 0.1735], ["N", 0.6667, 0.8333, 0.1735], ["N", 0.5, 0.0, 0.1735], ["N", 0.6667, 0.3333, 0.1735], ["N", 0.8333, 0.6667, 0.1735], ["N", 0.8333, 0.1667, 0.1735], ["Ga", 0.0, 0.5, 0.2138], ["Ga", 0.1667, 0.8333, 0.2138], ["Ga", 0.0, 0.0, 0.2138], ["Ga", 0.1667, 0.3333, 0.2138], ["Ga", 0.3333, 0.6667, 0.2138], ["Ga", 0.3333, 0.1667, 0.2138], ["Ga", 0.5, 0.5, 0.2138], ["Ga", 0.6667, 0.8333, 0.2138], ["Ga", 0.5, 0.0, 0.2138], ["Ga", 0.6667, 0.3333, 0.2138], ["Ga", 0.8333, 0.6667, 0.2138], ["Ga", 0.8333, 0.1667, 0.2138], ["N", 0.1667, 0.6667, 0.227], ["N", 0.3333, 1.0, 0.227], ["N", 0.1667, 0.1667, 0.227], ["N", 0.3333, 0.5, 0.227], ["N", 0.5, 0.8333, 0.227], ["N", 0.5, 0.3333, 0.227], ["N", 0.6667, 0.6667, 0.227], ["N", 0.8333, 1.0, 0.227], ["N", 0.6667, 0.1667, 0.227], ["N", 0.8333, 0.5, 0.227], ["N", 0.0, 0.8333, 0.227], ["N", 1.0, 0.3333, 0.227], ["H", 0.3333, 1.0, 0.248], ["H", 0.1667, 0.1667, 0.248], ["H", 0.3333, 0.5, 0.248], ["H", 0.5, 0.8333, 0.248], ["H", 0.6667, 0.6667, 0.248], ["H", 0.6667, 0.1667, 0.248], ["H", 0.8333, 0.5, 0.248], ["H", 0.0, 0.8333, 0.248], ["H", 1.0, 0.3333, 0.248], ["O", 0.1847, 0.0545, 0.9053], ["Zn", 0.3417, 0.2248, 0.8912], ["Zn", 0.9693, 0.947, 0.9016], ["Zn", 0.1688, 0.337, 0.6819], ["O", 0.9946, 0.4946, 0.6169], ["O", 0.3026, 0.7531, 0.7129], ["O", 0.439, 0.113, 0.8266], ["O", 0.3888, 0.0381, 0.6724], ["Zn", 0.8379, 0.8415, 0.6327], ["Zn", 0.4679, 0.8445, 0.8855], ["Zn", 0.4989, 0.1523, 0.9441], ["Zn", 0.304, 0.3226, 0.7411], ["O", 0.1622, 0.8299, 0.6148], ["Zn", 0.3314, 0.8271, 0.6327], ["O", 0.3436, 0.1784, 0.9616], ["Zn", 0.1703, 0.5005, 0.9457], ["O", 0.1557, 0.9722, 0.7084], ["Zn", 0.6697, 0.9965, 0.6354], ["O", 0.5556, 0.1357, 0.7477], ["O", 0.8289, 0.9563, 0.6648], ["O", 0.3382, 0.5087, 0.6659], ["Zn", 0.4814, 0.5126, 0.6929], ["Zn", 0.0106, 0.082, 0.8414], ["Zn", 0.9967, 0.4697, 0.7962], ["Zn", 0.958, 0.765, 0.8511], ["Zn", 0.6552, 0.2788, 0.8909], ["O", 0.507, 0.8235, 0.6623], ["O", 0.997, 0.2046, 0.8678], ["O", 0.7982, 0.5977, 0.8579], ["Zn", 0.8154, 0.1123, 0.8854], ["Zn", 0.1286, 0.3248, 0.8924], ["Zn", 0.8237, 0.1425, 0.8014], ["O", 0.9951, 0.5159, 0.9622], ["Zn", 0.0246, 0.8468, 0.7353], ["Zn", 0.1768, 0.0758, 0.7808], ["O", 0.0327, 0.6827, 0.7457], ["Zn", 0.1594, 0.4883, 0.6331], ["O", 0.3966, 0.2021, 0.7768], ["Zn", 0.8953, 0.4907, 0.7365], ["Zn", 0.6924, 0.6684, 0.7383], ["Zn", 0.9887, 0.6931, 0.9468], ["O", 0.7189, 0.4946, 0.7455], ["O", 0.5088, 0.0003, 0.9611], ["Zn", 0.6609, 0.8297, 0.6879], ["O", 0.9938, 0.7764, 0.9109], ["O", 0.4381, 0.3367, 0.7156], ["Zn", 0.1882, 0.8769, 0.8936], ["Zn", 0.0024, 0.1757, 0.6316], ["O", 0.0355, 0.3822, 0.9189], ["Zn", 0.8221, 0.6224, 0.8962], ["Zn", 0.4978, 0.6698, 0.6354], ["Zn", 0.5405, 0.0112, 0.6836], ["O", 0.8076, 0.65, 0.9615], ["Zn", 0.8333, 0.3199, 0.6353], ["Zn", 0.713, 0.1147, 0.7397], ["O", 0.4953, 0.9979, 0.6168], ["Zn", 0.8599, 0.215, 0.687], ["O", 0.5065, 0.5046, 0.6156], ["O", 0.3699, 0.4354, 0.8035], ["O", 0.1511, 0.2317, 0.7658], ["O", 0.668, 0.3334, 0.6167], ["Hf", 0.4491, 0.028, 0.7814], ["O", 0.5126, 0.4964, 0.9609], ["O", 0.6465, 0.6321, 0.667], ["Zn", 0.9972, 0.1534, 0.9463], ["O", 0.3579, 0.8954, 0.9076], ["O", 0.5778, 0.6674, 0.8451], ["Zn", 0.6999, 0.0126, 0.9419], ["O", 0.7213, 0.2737, 0.8559], ["O", 0.6611, 0.8447, 0.9616], ["O", 0.9996, 0.0102, 0.6144], ["O", 0.167, 0.328, 0.9621], ["O", 0.1742, 0.1641, 0.6678], ["O", 0.3136, 0.3819, 0.9056], ["Zn", 0.759, 0.562, 0.7841], ["O", 0.6652, 0.8317, 0.6155], ["Zn", 0.3208, 0.6642, 0.6808], ["O", 0.3232, 0.1518, 0.616], ["O", 0.1916, 0.7162, 0.6617], ["O", 0.5084, 0.268, 0.9135], ["O", 0.8689, 0.0312, 0.9174], ["O", 0.9281, 0.5909, 0.8032], ["Zn", 0.2097, 0.6759, 0.7482], ["O", 0.632, 0.9672, 0.7122], ["O", 0.8564, 0.8023, 0.7127], ["O", 0.6399, 0.6071, 0.9087], ["Zn", 0.179, 0.0127, 0.9451], ["O", 0.0208, 0.008, 0.9629], ["O", 0.1741, 0.8413, 0.9611], ["O", 0.9971, 0.3129, 0.8096], ["O", 0.7199, 0.1675, 0.9147], ["O", 0.9082, 0.9034, 0.8633], ["O", 0.401, 0.6531, 0.8886], ["Zn", 0.6393, 0.4469, 0.9392], ["O", 0.8539, 0.1027, 0.762], ["Zn", 0.4902, 0.1578, 0.6367], ["O", 0.8397, 0.9873, 0.817], ["O", 0.0143, 0.3218, 0.6589], ["Zn", 0.017, 0.6662, 0.6399], ["Zn", 0.2302, 0.861, 0.6907], ["Zn", 0.8352, 0.9157, 0.7803], ["Hf", 0.0042, 0.001, 0.6879], ["Zn", 0.6004, 0.0916, 0.8403], ["O", 0.3933, 0.8346, 0.7654], ["Zn", 0.3434, 0.8304, 0.9444], ["Zn", 0.3576, 0.1868, 0.6867], ["O", 0.8482, 0.1848, 0.9639], ["Zn", 0.8447, 0.6857, 0.6824], ["O", 0.5485, 0.6798, 0.7179], ["O", 0.002, 0.8494, 0.6594], ["O", 0.3189, 0.6621, 0.9611], ["Zn", 0.2427, 0.9832, 0.8312], ["O", 0.9716, 0.1426, 0.7084], ["Zn", 0.3377, 0.3269, 0.6335], ["O", 0.6946, 0.7046, 0.7789], ["O", 0.4298, 0.3526, 0.859], ["O", 0.8646, 0.3117, 0.7234], ["Zn", 0.3389, 0.3482, 0.9446], ["O", 0.4888, 0.328, 0.658], ["Zn", 0.6626, 0.6942, 0.9448], ["Zn", 0.7227, 0.8621, 0.8472], ["Zn", 0.1511, 0.9869, 0.6319], ["O", 0.3262, 0.6558, 0.6156], ["O", 0.8316, 0.1598, 0.6143], ["O", 0.1799, 0.3335, 0.615], ["O", 0.6201, 0.4319, 0.8099], ["O", 1.0, 0.9051, 0.7715], ["Hf", 0.4904, 0.549, 0.8795], ["Hf", 0.8547, 0.3423, 0.9374], ["O", 0.6363, 0.9692, 0.8653], ["O", 0.8393, 0.5336, 0.6625], ["Hf", 0.6649, 0.4939, 0.6404], ["O", 0.7034, 0.1595, 0.6622], ["Hf", 0.0232, 0.2815, 0.7423], ["O", 0.1491, 0.8372, 0.855], ["Zn", 0.5521, 0.6039, 0.8079], ["Zn", 0.4829, 0.8105, 0.7332], ["Zn", 0.5494, 0.3063, 0.7458], ["O", 0.2008, 0.3924, 0.7195], ["Zn", 0.0559, 0.7653, 0.7854], ["O", 0.1907, 0.1454, 0.8213], ["Hf", 0.4195, 0.2903, 0.8185], ["Zn", 0.7473, 0.4358, 0.8384], ["O", 0.6252, 0.071, 0.8011], ["O", 0.6782, 0.3186, 0.9627], ["Zn", 0.1724, 0.3295, 0.8028], ["O", 0.8135, 0.6606, 0.6155], ["O", 0.234, 0.9246, 0.7922], ["O", 0.7958, 0.4547, 0.9145], ["O", 0.0805, 0.476, 0.7603]]}, "definitions": "The barrier for holes is the channel's valence edge less the insulator's, and that for electrons is the insulator's conduction edge less the channel's. By our own rule, the glass's valence edge passes over one filled level for every 20 anions, which in oxides usually puts it 0.2 to 0.7 eV under the highest, and with nitrogen can put it further. Its conduction edge passes over up to as many empty levels that are spread over fewer than ten atoms.", "run_times": ["r²SCAN and HSE06 on the channel's crystal (4 atoms): 11 s on 16 vCPUs (Intel Xeon).", "melt, quench and vibrations of the glass with PET-MAD, 6 runs (134 atoms): 1,139 to 3,505 s each on 4 vCPUs (AMD EPYC, Intel Xeon).", "r²SCAN relaxation of the glass in the DFT code, 6 runs (134 atoms): 157 to 312 s each on 16 vCPUs (AMD EPYC, Intel Xeon).", "levels of the glass in the DFT code, once with HSE06 and twice with dielectric-dependent PBE0, 6 runs (134 atoms): 590 to 1,061 s each on 16 vCPUs (AMD EPYC, Intel Xeon).", "melt and quench of the insulator on the channel with PET-MAD, 10 runs (318 atoms): 1,080 to 5,037 s each on 16 vCPUs (AMD EPYC, Intel Xeon).", "r²SCAN relaxation of the stack in the DFT code, 10 runs (408 atoms): 407 to 1,133 s each on 16 vCPUs (AMD EPYC, Intel Xeon)."]}